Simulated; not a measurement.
{"material": "amorphous Sb₅₃Se₄₇", "family": "infrared chalcogenide glasses", "design": {"base": "Sb", "second": "Se", "second_percent": 47, "third": null, "third_percent": 0, "fourth": null, "fourth_percent": 0}, "nominal_atomic_percent": {"Sb": 53.0, "Se": 47.0}, "method": "One cell of this glass, which learned potentials quenched from the melt and DFT then relaxed. One cell's values scatter about the glass's. The melts were cooled under a load, which was chosen to bring six trial glasses near their measured densities. So fast a quench leaves more disorder than a real glass has, and the composition may really crystallise or unmix. The cells were relaxed in r²SCAN+rVV10 at one k-point, without spin, first by VASP and then more tightly by our DFT code, which moved this cell's atoms by up to 0.60 Å. The density, the neighbours, the spectrum and HSE06's levels are our DFT code's, of the cells as it left them. The moduli, the formation energy and any dielectric constant are VASP's, of the cells as VASP had left them. A cell counts as relaxed if no force is over 0.15 eV/Å. A learned potential proposes how the ions follow a strain or a field, and directions in which it slides are pinned. That can leave one cell's modulus a fifth too high. The moduli are Voigt's averages, an upper bound. Neighbours are counted within 0.4 Å of the sum of their covalent radii but not across four-membered rings, and their means are over the atoms. The mean bond length averages each kind of bond's median. The formation energy is from the elements' crystals and molecules, whose runs had their own cutoff and k-meshes, with no correction. The electrons' responses are plain r²SCAN's. The spectrum is our DFT code's, of independent electrons on a 2×2×2 mesh, with the empty bands raised by HSE06's shift. Tauc's line is fitted where α is 100,000 to 400,000 per cm. The index is at 1550 nm, from that spectrum alone. The index leaves out the defects' absorption, below the Tauc gap or under 0.25 eV in r²SCAN. From that cut up to the foot of the range of Tauc's fit, or to 0.2 eV above the cut if that is higher, ε₂ is capped by a curve of Tauc's form, (1 − cut/E)², which is scaled to meet the spectrum there, so that ε₂ falls to zero with no step. That shape is a choice. The cut, and the share of ε₂ that the cap keeps, are the whole glass's. A nearly gapless cell's index can be a fifth from the others'. In plain r²SCAN this cell's gap is 0.70 eV at Γ, but 0.48 eV on the spectrum's mesh, so a gap at Γ overstates its band gap.", "check_against_measurements": {"summary": "Against measurements on chalcogenide films and glasses, this method's mean error, and its root-mean-square error in a change, were: density 3% low and 4% (32 cases, and 1 with no value); Young's modulus 14% low and 20% (32 cases); index 7% high and 11% (18 cases); dielectric constant κ 4% high and 24% (8 cases, and 2 with no value); Tauc gap 22% low and 29% (27 cases). Over amorphous materials of all sorts, they were 1% high and 2% for 50 bond lengths, and 1% high and 13% for 53 coordination numbers. Between like materials the Tauc gap did no better than predicting no change. There were too few cases to judge dielectric constant κ. No formation energy or thermal conductivity was compared. The check didn't have the cap on the spectrum, or our DFT code's relaxation, spectra and levels, so the errors with those are untested.", "properties": {"density": {"bar": "met", "least_change_taken_as_resolved": "10%"}, "Young's modulus": {"bar": "missed, with an error in a change of 20%, against a bar of 13% and 44% for predicting no change", "least_change_taken_as_resolved": "22%"}, "refractive index": {"bar": "missed, with an error in a change of 11%, against a bar of 3.5% and 22% for predicting no change", "least_change_taken_as_resolved": "13%"}, "mean bond length": {"bar": "missed, with an error in a change of 2.7% among films, against a bar of 2% and 22% for predicting no change", "least_change_taken_as_resolved": "4%"}, "mean coordination number": {"bar": "missed, with an error in a change of 13% (15% among films), against a bar of 10% and 69% for predicting no change", "least_change_taken_as_resolved": "17%"}}, "failed": {"Tauc gap, between like materials": "an error in a change of 29%, against a bar of 9% and 24% for predicting no change"}}, "atoms_in_the_cell": {"Sb": 52, "Se": 46}, "density_g_per_cm3": 5.479, "youngs_modulus_gpa": null, "mean_coordination": 2.653, "mean_bond_length_angstrom": 2.712, "formation_energy_ev_per_atom": -0.101, "refractive_index": 4.078, "tauc_gap_ev": 0.783, "bulk_modulus_gpa": null, "shear_modulus_gpa": null, "electronic_dielectric_constant": 17.213, "hse06_gap_between_levels_at_gamma_ev": 0.937, "failures": [], "structure_from_the_learned_potential": {"cubic_cell_side_angstrom": 14.182, "positions_angstrom": {"Sb": [[3.646, 4.639, 8.559], [11.808, 6.111, 7.127], [9.607, 3.736, 8.752], [1.092, 3.47, 11.558], [5.998, 9.062, 2.574], [10.892, 12.484, 14.06], [4.515, 3.439, 14.009], [12.205, 12.491, 8.434], [5.204, 7.228, 4.764], [6.991, 11.904, 13.0], [3.711, 8.613, 10.011], [4.057, 6.19, 0.729], [6.657, 9.24, 6.87], [0.123, 6.171, 10.939], [2.276, 12.727, 9.481], [13.854, 13.662, 10.538], [0.63, 2.855, 6.722], [7.36, 11.571, 5.332], [3.103, 11.859, 5.03], [8.429, 1.871, 13.133], [1.532, 4.397, 3.294], [1.672, 6.772, 8.549], [14.085, 9.332, 9.571], [9.27, 6.605, 12.792], [10.403, 9.53, 0.509], [12.364, 1.995, 11.127], [12.364, 0.816, 6.828], [11.611, 10.427, 10.55], [7.675, 2.806, 5.134], [7.051, 14.143, 8.942], [0.35, 11.103, 7.305], [4.359, 1.706, 6.695], [13.878, 13.546, 4.805], [1.058, 10.907, 3.168], [1.912, 10.463, 11.285], [10.878, 0.923, 4.333], [4.149, 13.687, 11.461], [8.384, 10.165, 9.068], [7.093, 0.128, 2.135], [14.065, 1.179, 2.511], [12.997, 7.237, 2.961], [6.349, 5.808, 10.663], [13.424, 6.149, 0.273], [8.746, 9.869, 3.293], [5.422, 8.127, 12.305], [7.579, 4.903, 2.408], [4.467, 10.613, 8.137], [0.693, 8.815, 13.648], [3.277, 13.453, 0.844], [2.721, 9.196, 1.494], [11.127, 10.199, 6.125], [11.466, 3.972, 0.856]], "Se": [[8.484, 0.262, 5.0], [3.026, 9.476, 6.105], [5.207, 11.701, 3.538], [13.078, 11.955, 12.435], [10.008, 5.877, 1.957], [7.713, 9.379, 12.47], [1.432, 2.298, 9.219], [6.252, 11.869, 10.171], [7.494, 5.969, 4.825], [11.829, 1.207, 13.438], [10.405, 4.228, 12.585], [8.721, 6.74, 10.223], [5.329, 2.014, 4.269], [11.972, 5.167, 9.511], [12.58, 9.644, 1.951], [11.571, 12.725, 3.606], [3.969, 11.206, 13.91], [0.111, 5.719, 6.544], [3.035, 4.224, 6.066], [5.236, 1.481, 10.199], [4.431, 5.147, 3.074], [9.045, 12.184, 7.581], [1.372, 7.467, 3.347], [2.343, 1.839, 2.871], [1.357, 4.615, 0.686], [10.25, 1.357, 9.653], [10.69, 3.78, 6.365], [6.142, 0.554, 13.84], [13.485, 9.23, 5.771], [13.178, 3.547, 3.663], [5.506, 6.531, 8.269], [10.712, 8.85, 8.369], [3.622, 4.147, 11.664], [6.99, 4.102, 13.413], [2.2, 7.087, 12.428], [8.211, 12.076, 1.322], [0.803, 12.738, 1.308], [9.783, 8.224, 5.059], [2.302, 0.644, 13.022], [6.709, 6.951, 1.011], [1.984, 0.532, 6.405], [9.319, 12.761, 12.007], [9.128, 1.702, 1.49], [7.137, 2.838, 7.648], [11.459, 8.05, 12.667], [5.527, 13.47, 6.947]]}}, "structure_relaxed_by_dft": {"cubic_cell_side_angstrom": 14.454, "positions_angstrom": {"Sb": [[3.732, 4.782, 8.799], [12.049, 6.164, 7.179], [9.876, 3.802, 8.914], [1.329, 3.547, 11.788], [6.259, 9.227, 2.613], [10.442, 12.517, 0.369], [4.803, 3.577, 14.299], [12.532, 12.798, 8.376], [5.512, 7.33, 4.765], [6.949, 12.062, 13.014], [3.65, 8.772, 10.232], [4.517, 6.349, 0.792], [6.816, 9.453, 7.155], [0.264, 6.155, 11.083], [2.149, 12.98, 9.785], [13.986, 13.884, 10.707], [0.717, 2.917, 7.007], [7.419, 12.016, 5.9], [3.097, 11.844, 5.002], [8.514, 1.753, 13.261], [1.61, 4.591, 3.392], [1.732, 6.898, 8.68], [14.267, 9.556, 9.565], [9.733, 7.134, 12.737], [10.335, 9.562, 0.949], [12.627, 2.114, 11.327], [12.723, 0.81, 6.869], [11.841, 10.627, 10.788], [7.752, 2.714, 5.272], [7.119, 14.376, 9.246], [0.386, 11.374, 7.396], [4.406, 1.754, 6.84], [14.202, 13.888, 4.791], [1.098, 11.035, 3.02], [1.756, 10.625, 11.403], [11.118, 0.907, 4.431], [4.05, 13.929, 11.736], [8.58, 10.398, 9.296], [7.203, 0.237, 2.024], [14.323, 1.458, 2.693], [13.332, 7.567, 3.254], [6.554, 5.931, 10.793], [13.682, 6.457, 0.595], [8.94, 10.115, 3.462], [5.424, 8.156, 12.452], [7.863, 4.925, 2.497], [4.395, 10.605, 8.126], [0.583, 8.981, 13.833], [3.228, 13.735, 0.912], [2.747, 9.494, 1.303], [11.223, 10.313, 6.166], [11.736, 4.203, 0.61]], "Se": [[8.658, 0.218, 4.869], [3.089, 9.467, 6.09], [5.431, 11.763, 3.869], [13.228, 12.218, 12.535], [10.33, 5.703, 2.279], [7.631, 9.497, 12.757], [1.559, 2.261, 9.518], [6.287, 12.058, 10.398], [7.755, 6.03, 4.871], [11.976, 1.328, 13.574], [10.729, 4.643, 12.701], [8.886, 6.951, 10.269], [5.384, 1.962, 4.446], [12.154, 5.246, 9.57], [12.71, 9.849, 2.006], [11.88, 13.029, 3.687], [3.924, 11.489, 14.234], [0.138, 5.842, 6.7], [3.142, 4.169, 6.315], [5.178, 1.377, 10.366], [4.585, 5.317, 3.18], [9.213, 12.551, 7.976], [1.44, 7.756, 3.37], [2.384, 2.048, 2.907], [1.122, 4.718, 0.797], [10.604, 1.419, 9.808], [10.731, 3.932, 6.457], [6.272, 0.575, 13.966], [13.664, 9.555, 5.864], [13.667, 3.592, 4.13], [5.631, 6.58, 8.424], [10.801, 9.029, 8.402], [3.846, 4.275, 11.953], [7.291, 4.118, 13.69], [2.102, 7.199, 12.727], [8.031, 12.267, 1.453], [0.786, 13.06, 1.355], [10.174, 8.296, 4.875], [2.356, 0.711, 13.324], [7.092, 7.033, 1.081], [2.051, 0.597, 6.499], [9.403, 12.828, 12.439], [9.419, 1.379, 1.254], [7.342, 2.726, 7.794], [11.97, 8.433, 12.31], [5.636, 13.604, 7.214]]}}, "structure_as_vasp_had_left_it": {"cubic_cell_side_angstrom": 14.412, "positions_angstrom": {"Sb": [[3.645, 4.834, 8.702], [11.952, 6.145, 7.246], [9.843, 3.75, 9.062], [1.232, 3.611, 11.718], [6.195, 9.118, 2.554], [10.532, 12.546, 0.327], [4.583, 3.487, 14.25], [12.517, 12.785, 8.52], [5.379, 7.284, 4.731], [7.007, 11.956, 13.004], [3.691, 8.785, 10.13], [4.182, 6.237, 0.794], [6.89, 9.306, 7.079], [0.228, 6.255, 11.011], [2.265, 12.996, 9.674], [14.122, 13.999, 10.718], [0.792, 2.846, 6.904], [7.52, 11.709, 5.559], [3.143, 11.934, 4.994], [8.263, 1.754, 13.208], [1.462, 4.597, 3.372], [1.664, 6.96, 8.556], [14.245, 9.594, 9.64], [9.517, 6.769, 12.823], [10.454, 9.537, 0.642], [12.629, 2.261, 11.469], [12.595, 0.871, 6.94], [11.883, 10.824, 10.753], [7.738, 2.74, 5.279], [7.242, 14.368, 9.183], [0.375, 11.338, 7.363], [4.505, 1.653, 6.987], [14.11, 13.829, 4.933], [1.109, 11.062, 3.044], [1.864, 10.68, 11.363], [11.055, 0.902, 4.447], [4.143, 13.939, 11.687], [8.645, 10.412, 9.202], [7.266, 0.192, 2.131], [14.199, 1.345, 2.687], [13.261, 7.496, 2.99], [6.456, 5.87, 10.735], [13.669, 6.364, 0.31], [8.89, 9.916, 3.475], [5.412, 8.154, 12.392], [7.803, 4.899, 2.428], [4.538, 10.647, 8.065], [0.678, 9.017, 13.714], [3.183, 13.784, 0.886], [2.775, 9.52, 1.308], [11.247, 10.217, 6.15], [11.766, 4.06, 0.731]], "Se": [[8.611, 0.211, 4.934], [3.081, 9.549, 6.096], [5.402, 11.764, 3.718], [13.297, 12.314, 12.526], [10.21, 5.789, 2.109], [7.688, 9.423, 12.501], [1.466, 2.302, 9.423], [6.336, 12.09, 10.378], [7.627, 5.989, 4.823], [12.438, 1.4, 13.793], [10.605, 4.337, 12.72], [8.841, 6.83, 10.288], [5.365, 1.98, 4.524], [12.051, 5.341, 9.696], [12.726, 9.868, 1.89], [11.827, 12.956, 3.767], [3.93, 11.519, 14.204], [0.052, 5.68, 6.718], [3.095, 4.17, 6.248], [5.4, 1.458, 10.459], [4.43, 5.228, 3.175], [9.27, 12.483, 7.792], [1.391, 7.698, 3.3], [2.259, 2.013, 2.987], [1.324, 4.809, 0.729], [10.623, 1.375, 9.997], [10.713, 3.861, 6.598], [6.158, 0.476, 14.058], [13.696, 9.462, 5.853], [13.316, 3.699, 3.622], [5.603, 6.572, 8.347], [10.901, 9.043, 8.47], [3.778, 4.192, 11.848], [7.071, 4.091, 13.682], [2.186, 7.228, 12.596], [8.161, 12.2, 1.51], [0.749, 13.041, 1.345], [10.12, 8.162, 4.996], [2.286, 0.702, 13.203], [6.859, 6.956, 1.032], [2.134, 0.495, 6.581], [9.402, 12.873, 12.397], [9.392, 1.4, 1.188], [7.34, 2.778, 7.822], [11.564, 8.421, 12.73], [5.706, 13.675, 7.2]]}}, "notes_on_the_results": {"why_null": "Values of youngs_modulus_gpa, bulk_modulus_gpa and shear_modulus_gpa that aren't known to be sound are left out."}, "run_times": ["melt and quench on a learned NEP in LAMMPS, and an anneal on PET-MAD-S 1.6, 6 runs (98 to 102 atoms): 829 to 1,030 s each on 4 vCPUs (AMD EPYC).", "r²SCAN+rVV10 relaxation in our DFT code, 6 runs (98 to 102 atoms): 92 to 357 s each on 8 vCPUs (AMD EPYC, Intel Xeon).", "r²SCAN optical spectrum and HSE06 levels in our DFT code, 6 runs (98 to 102 atoms): 113 to 223 s each on 16 vCPUs (AMD EPYC)."]}